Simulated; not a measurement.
{"formula": "Be3Al2Si6O18", "space_group": "P6/mcc", "property": "the elastic constants, and the bulk, shear and Young's moduli", "method": {"name": "small strains, starting from the crystal as relaxed in PBE+D3", "program": "our DFT code", "run_in": "PBE+D3", "as_run": ["Our DFT code strained the relaxed crystal, in PBE+D3."], "in_general": "The cell is strained slightly along each independent direction, its atoms are relaxed, and the elastic constants are read from the stresses, in the ground state's own method and magnetic order. The moduli are Hill's means for a dense polycrystal at 0 K. They say how a perfect crystal gives at first, and nothing of when it yields or breaks. Our DFT code, VASP or ABINIT gives the forces and stresses, and our own scripts fit the constants to them. Outside our DFT code they also relax the atoms, and they correct VASP's stress for its cutoff."}, "notes": ["Our DFT code strained the relaxed crystal, in PBE+D3."], "values": {"bulk_modulus_in_GPa": 174, "shear_modulus_in_GPa": 73, "Young's_modulus_in_GPa": 191}, "structure": {"cell": {"a": 9.268, "c": 9.237}, "sites": [["Be", "6f", 0.5, 0, 0.25], ["Al", "4c", "1/3", "2/3", 0.25], ["Si", "12l", 0.1153, 0.3877, 0], ["O", "12l", 0.0738, 0.7644, 0], ["O", "24m", 0.1449, 0.4988, 0.1458]], "relaxed_in": "PBE+D3", "starting_structure": "a measured one from the Crystallography Open Database"}, "notes_on_the_results": {"notes": ["Elastic constants in GPa (atoms relaxed under strains of about 1%, x along a and y in the plane of a and b): C₁₁ = 291, C₁₂ = 125, C₁₃ = 116, C₃₃ = 268, C₄₄ = 60.1.", "A polycrystal, by Hill's mean: bulk modulus 174 GPa, shear modulus 72.6 GPa, Young's modulus 191 GPa, Poisson's ratio 0.32."]}, "run_times": {"this_calculation": ["Our DFT code, PBE+D3 relaxation in a fixed cell for the elastic constants, 5 runs (58 atoms, 4×4×4 k-mesh): from 18 s (3 steps) to 1.8 min (7 steps) on 16 vCPUs, summing to 5.5 min."]}}